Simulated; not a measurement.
{"property": "XPS core-level shifts at a defect", "host": "bulk 2H-WSe₂", "formula": "WSe2", "space_group": "P6_3/mmc", "defect": "an interstitial H next to an interstitial H", "symbol": "H_i–H_i(0)", "charge": 0, "series": ["Core-level shifts of the host's atoms around an interstitial guest next to an interstitial H in bulk 2H-WSe₂"], "method": "Every value is calculated by DFT, and not measured, in the plane-wave PAW program VASP 6.6.1. The cell has 120 sites, on the measured lattice (Schutte et al., Journal of Solid State Chemistry, 1987, doi:10.1016/0022-4596(87)90057-0), with one mean-value k-point, a cutoff of 320 eV and the PAW files H, Se_GW and W_sv. The start is the lowest state of this charge in an earlier search of many sites, shapes and spins, in r²SCAN and HSE06. Its relaxation is in the meta-GGA r²SCAN, as a closed shell. That state's bonds, charges and core levels are used to choose at most three atoms, within 5.5 Å of the defect. On that structure, r²SCAN, the screened hybrid HSE06 and the GGA PBEsol give each one's binding energy as the difference of two total energies (ΔSCF), without and with a whole core hole. Its electron leaves the cell, the valence electrons relax, and the atoms and the other core electrons are held. The hole has no spin, and there is no spin–orbit coupling. Such an energy holds a constant of the PAW file, so only its shift is given, from a reference in the same supercell. Our own code aligns each cell with the perfect one by its far atoms' core levels, and takes out the potential of a charged defect's images, as Kumagai and Oba's point charges (Phys. Rev. B 89, 195205) in the crystal's calculated static permittivity. Bader charges are from critic2, with the smooth valence density summed in the whole density's basins, so they can differ from all-electron ones. The warm-ups start from neutral atoms' density, which in a charged cell draws a harmless warning from VASP's mixer (BRMIX).", "definitions": "A positive shift is to a higher binding energy. It's that between two peaks of one sample, with one Fermi level, in the limit of few defects. A defect that moves the Fermi level also moves all the peaks together, which isn't counted. A charged defect's own potential is counted, with no screening by free carriers or by a nearby defect of the other sign. The initial-state part is from the Kohn–Sham core level in the ground state, and the screening part is the rest, which is negative where the electrons screen the hole better than at the reference. The final state is the one that an SCF with a closed shell reached, and there are no satellites, widths or intensities. Few atoms lie beside a dilute defect, so a shift doesn't show that its peak could be seen. A small v is a vacancy.", "lab_check": "This method missed its lab check, whose mark was a mean miss of 25%. On 36 shifts of a host's atom with one or two known bonds changed, r²SCAN's mean miss was 0.63 eV, or 56% of the measured shifts' mean size (59% in HSE06 and 52% in PBEsol). Of the 34 that were measured at 0.3 eV or more, it gave 33 the right sign and 1 almost no shift, but it gave the smaller shift of Si–H in silicon the wrong sign. All are lines of O, C, Si, Ge or As, so no metal's line was checked, and none was measured at a lone defect in a bulk crystal. They are of the same bond at a surface, at an interface or in a film, where its strain, screening and charge differ. Our shift was too large in 13 of the 14 where our defect was charged (mostly O–H), and too small in 15 of the 22 where it was neutral. On 6 shifts between two forms of a guest, mostly in heavily doped or implanted samples, r²SCAN's mean miss was 2.55 eV (89%), with every sign right. Most of that miss is from two shifts in SiO₂ between forms of opposite charge, which it made about 2.5 times too large.", "known_error": "In our tests in r²SCAN, a cell about twice as large moved 35 shifts at 16 charged defects by a mean 0.02 eV (1.5% of their mean size) and at most 0.08, and 12 shifts at 6 neutral ones by a mean 0.04 eV (6%) and at most 0.15, at a deep defect in silicon. A cutoff of 600 eV with harder PAW files for the light elements moved 20 shifts by a mean 0.01 eV (0.7%). Like atoms' core levels in the perfect cells differ by up to 0.04 eV, and mostly by under 0.01, so a shift of under 0.1 eV means little. Searching 61 defects again, with three times the random moves, found a lower state at 7 of their 183 stable charges (4%).", "notes": ["H has no core level."], "lines": [{"line": "Se 3d", "atom": "Se3", "which": "of the Se at and around the defect, the one with the largest initial-state shift, which is on or near a site of its own, 2.2 Å from the nearest part of the defect", "neighbours_in_r²SCAN": "3 W at 2.50 to 2.52 Å", "Bader_charge_in_r²SCAN_e": -0.54, "against": "the line of Se in the perfect crystal", "shift_eV": {"r²SCAN": 0.05, "HSE06": 0.05, "PBEsol": 0.05}, "agreement_between_methods": "The three methods agree that it's within 0.1 eV of zero. They span 0.00 eV.", "parts_in_r²SCAN_eV": {"initial_state": 0.04, "screening": 0.01}, "alignment_and_images_included_in_r²SCAN_eV": 0.02, "reference_sites_in_r²SCAN": [{"neighbours": "3 W at 2.52 Å", "Bader_charge_e": -0.54}]}, {"line": "W 4f", "atom": "W22", "which": "of the W at and around the defect, the one with the largest initial-state shift, which is on or near a site of its own, 4.9 Å from the nearest part of the defect", "neighbours_in_r²SCAN": "6 Se at 2.50 to 2.53 Å", "Bader_charge_in_r²SCAN_e": 1.08, "against": "the line of W in the perfect crystal", "shift_eV": {"r²SCAN": -0.03, "HSE06": -0.03, "PBEsol": -0.03}, "agreement_between_methods": "The three methods agree that it's within 0.1 eV of zero. They span 0.00 eV.", "parts_in_r²SCAN_eV": {"initial_state": -0.03, "screening": 0.0}, "alignment_and_images_included_in_r²SCAN_eV": 0.02, "reference_sites_in_r²SCAN": [{"neighbours": "6 Se at 2.52 Å", "Bader_charge_e": 1.08}]}], "structure_in_r²SCAN": {"shape": "One H lies between the sites, with 1 H at 0.75 Å and 4 Se at 2.25 to 2.68 Å. One H lies between the sites, with 1 H at 0.75 Å and 4 Se at 2.25 to 2.68 Å. Those two atoms are 0.75 Å apart.", "largest_force_eV_per_Å": 0.02, "triplet_above_the_closed_shell_at_this_structure_and_k_point_eV": 1.35, "nearest_and_most_shifted_atoms": {"columns": "atom, x, y and z (Å from the defect's middle), Bader charge (e), and initial-state shift (eV; Se 3d and W 4f) from its own site in the perfect crystal, or for one of the defect's own atoms from its reference", "rows": ["H1 -0.327 0.178 0.018 +0.00 –", "H2 0.327 -0.178 -0.018 -0.03 –", "Se3 -1.680 0.969 1.632 -0.54 +0.04", "Se4 1.681 -0.969 -1.632 -0.54 +0.04", "Se5 1.675 0.970 1.628 -0.53 +0.00", "Se6 -1.675 -0.970 -1.628 -0.53 +0.00", "Se7 0.005 1.937 -1.629 -0.53 +0.00", "Se8 -0.004 -1.938 1.630 -0.53 +0.00", "W9 1.640 -0.948 3.270 +1.08 +0.01", "W10 -1.640 0.948 -3.269 +1.08 +0.01", "W11 -1.647 -0.950 3.270 +1.08 +0.02", "W12 1.647 0.950 -3.270 +1.08 +0.02", "W13 -0.002 1.900 3.268 +1.08 +0.02", "W14 0.001 -1.899 -3.268 +1.08 +0.02", "Se15 3.275 -1.895 1.593 -0.54 +0.00", "Se16 -3.275 1.895 -1.593 -0.54 +0.00", "W17 -3.304 1.906 3.284 +1.08 -0.02", "W18 3.304 -1.906 -3.284 +1.08 -0.02", "W19 3.297 1.906 3.282 +1.08 -0.03", "W20 -3.297 -1.906 -3.282 +1.08 -0.03", "W21 0.004 3.809 -3.285 +1.08 -0.03", "W22 -0.004 -3.808 3.285 +1.08 -0.03"]}, "primitive_cell_Å": ["3.2820 0.0000 0.0000", "-1.6410 2.8423 0.0000", "0.0000 0.0000 12.9600"], "supercell_matrix": [[0, -4, 0], [1, 0, 1], [-5, -3, 0]], "nearest_image_Å": 13.1}, "run_times": ["r²SCAN relaxation in VASP, with core levels and a triplet's single point (122 atoms): 398 s on 16 vCPUs (Intel Xeon).", "r²SCAN relaxation of the perfect cell in VASP, with core levels (120 atoms): 341 s on 16 vCPUs (AMD EPYC).", "r²SCAN single points without a core hole and with each, in VASP, from a semilocal warm-up, 3 runs (120 to 122 atoms): 311 to 669 s each on 16 vCPUs (AMD EPYC).", "HSE06 single point without a core hole, in VASP, from a semilocal warm-up, 2 runs (120 to 122 atoms): 1,001 to 1,271 s each on 16 vCPUs (AMD EPYC).", "HSE06 single point with a core hole, in VASP, from a semilocal warm-up, 4 runs (120 to 122 atoms): 777 to 1,068 s each on 16 vCPUs (AMD EPYC, Intel Xeon).", "PBEsol single points without a core hole and with each, in VASP, from a semilocal warm-up, 3 runs (120 to 122 atoms): 219 to 283 s each on 16 vCPUs (AMD EPYC, Intel Xeon).", "PBEsol single point without a core hole, in VASP, from a semilocal warm-up (120 atoms): 109 s on 16 vCPUs (AMD EPYC).", "r²SCAN single point in VASP, and its Bader charges in critic2, 2 runs (120 to 122 atoms): 173 to 247 s each on 16 vCPUs (AMD EPYC, Intel Xeon)."]}